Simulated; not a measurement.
{"formula": "LiZnAs", "space_group": "F-43m", "property": "Seebeck coefficient against doping and temperature", "of": {"carriers": "holes"}, "method": {"name": "Boltzmann equation at a constant relaxation time, on HSE06's bands with spin–orbit coupling, as our own script fitted them to its levels and r²SCAN's", "program": "The DFT code and BoltzTraP2 26.3.1", "known_error": "In our only tests with gaps over 1 eV in r²SCAN, on three oxides and TiCoSb, whose gaps reach 2.2 eV, it fell short of all 14 measured coefficients, typically by a third."}, "notes": ["BoltzTraP2 interpolated the bands from 139 k-points that symmetry leaves distinct, and misses further points near the edges by about 1 meV.", "Each mass is that of one parabolic band with as many holes and the same conductivity or Seebeck coefficient.", "While one sign of carrier conducts, the coefficient depends on how the relaxation time changes with energy, and not on its length. The second set of values has scattering in proportion to the density of states, which in doped crystals missed measurements by more, nearly always falling short, and sometimes had the wrong sign.", "Doping only moves the Fermi level in the static crystal's bands, which is crude at 10²¹ per cm³. Phonon drag and polarons are left out, and whether the crystal can be so doped or so heated isn't calculated.", "The remaining notes are on the crystal's structure and ground state.", "The gap in r²SCAN is typically 20 to 30% too narrow, by our tests."], "caution": "Some of these results are doubtful; see the notes after them.", "values": {"net_doping_per_cm3": [1e+18, 1e+19, 1e+20, 1e+21], "seebeck_coefficient_microvolt_per_K": {"300 K": [429, 239, 98, 36], "600 K": [544, 349, 177, 69], "900 K": [617, 420, 236, 99]}, "seebeck_coefficient_with_scattering_by_density_of_states_microvolt_per_K": {"300 K": [362, 176, 49, 18], "600 K": [464, 270, 106, 35], "900 K": [530, 334, 156, 53]}, "conductivity_over_relaxation_time_1e18_per_ohm_m_s": {"300 K": [0.078, 0.76, 6.9, 60], "600 K": [0.071, 0.7, 6.7, 60], "900 K": [0.066, 0.66, 6.5, 59]}, "undoped_seebeck_coefficient_microvolt_per_K": {"900 K": -215}, "undoped_seebeck_coefficient_with_scattering_by_density_of_states_microvolt_per_K": {"900 K": -467}, "undoped_conductivity_over_relaxation_time_1e18_per_ohm_m_s": {"900 K": 0.00061}, "undoped_carriers_of_each_sign_per_cm3": {"900 K": 3600000000000000.0}, "fermi_level_below_the_valence_band_top_eV": {"300 K": [-0.06, 0.0, 0.11, 0.39], "600 K": [-0.19, -0.06, 0.09, 0.38], "900 K": [-0.34, -0.16, 0.04, 0.37]}, "conductivity_mass_in_electron_masses": {"300 K": [0.36, 0.37, 0.41, 0.47], "600 K": [0.4, 0.4, 0.42, 0.47], "900 K": [0.42, 0.43, 0.44, 0.48]}, "seebeck_mass_in_electron_masses": {"300 K": [0.61, 0.62, 0.76, 1.2], "600 K": [0.74, 0.75, 0.84, 1.2], "900 K": [0.87, 0.88, 0.93, 1.2]}, "highest_power_factor_over_relaxation_time_1e10_W_per_m_K2_s": {"300 K": 7.7, "600 K": 29, "900 K": 58}, "doping_at_that_power_factor_per_cm3": {"300 K": 1e+21, "600 K": 1e+21, "900 K": 1e+21}, "seebeck_coefficient_at_that_power_factor_microvolt_per_K": {"300 K": 36, "600 K": 69, "900 K": 99}, "with_a_coefficient_of_at_least_100_microvolt_per_K": {"highest_power_factor_over_relaxation_time_1e10_W_per_m_K2_s": {"300 K": 6.6, "600 K": 27, "900 K": 58}, "doping_at_that_power_factor_per_cm3": {"300 K": 9e+19, "600 K": 4e+20, "900 K": 1e+21}, "seebeck_coefficient_at_that_power_factor_microvolt_per_K": {"300 K": 101, "600 K": 100, "900 K": 101}}, "gap_of_these_bands_eV": 1.5}, "structure": {"cell": {"a": 5.905}, "sites": [["Li", "4a", 0, 0, 0], ["Zn", "4b", 0.5, 0.5, 0.5], ["As", "4c", 0.25, 0.25, 0.25]], "relaxed_in": "r²SCAN", "starting_structure": "a calculated one from the Materials Project"}, "ground_state": {"method": "r²SCAN", "program": "dft", "energy_above_hull_meV_per_atom": 0, "magnetic_order": "none"}, "notes_on_the_results": {"notes": ["The bands are r²SCAN's, corrected by a fit to HSE06's own levels at 58 k-points. Near the edges the fit misses a point that is left out of it by about 1 meV, on average.", "The bands have a gap of 1.50 eV, against a gap of 1.13 eV in r²SCAN with spin–orbit coupling.", "Within 0.3 eV of their top, the valence bands have maxima at Γ (one valley, shared by 2 bands).", "The undoped values hang on the gap, and the coefficient above all on the assumption that electrons and holes have the same relaxation time. At 900 K they hold only for a perfect crystal, since a real one's defects can outnumber so few carriers. At 300 and 600 K the gap is too wide for the sums to give them.", "The highest power factor is sought among the dopings of 10¹⁷ to 10²¹ per cm³ that give the coefficient the carriers' own sign, and leave the Fermi level within 0.5 eV of the gap. At 300, 600 and 900 K it is still rising at one of those limits. At 300, 600 and 900 K its coefficient is under 100 μV/K in size, so the carriers' own conduction of heat would leave a poor thermoelectric.", "The remaining notes are on the crystal's structure and ground state.", "Learned potentials relaxed some other structures of this formula and put them higher, and DFT didn't calculate them, so one may still be lower."]}, "run_times": {"this_property": ["r²SCAN+SOC single point with band energies, 8 runs (3 atoms, 6×6×6 k-mesh): from 6 s (bands at 7 k-points) to 11 s (bands at 72 k-points) on 4 vCPUs, summing to 65 s.", "Gaussian-process model of a hybrid's correction to the bands, 3 runs: 1 to 2 s each on 4 vCPUs (AMD EPYC), summing to 5 s.", "HSE06+SOC single point with band energies, 2 runs (3 atoms, 5×5×5 k-mesh, light settings): 24 s (bands at 20 k-points) and 27 s (bands at 28 k-points) on 16 vCPUs (AMD EPYC).", "BoltzTraP2, band interpolation and Boltzmann transport (3 atoms, 10 bands, 139 irreducible k-points): 23 s on 4 vCPUs (AMD EPYC).", "BoltzTraP2, band interpolation and search for valleys (3 atoms, 10 bands, 139 irreducible k-points): 32 s on 4 vCPUs (AMD EPYC).", "Together these used 22 vCPU-minutes."]}}